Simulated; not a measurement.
{"material": "amorphous SiO₂/largely crystalline HfO₂ with an oxide layer of 75% Sc and 25% Ge", "family": "dipole layers between amorphous silica and largely crystalline hafnia", "design": {"dopant": "Ge", "codopant": "Sc", "share": 75}, "added_cations_1e14_per_cm2": {"Ge": 1.81, "Sc": 5.44}, "method": "Learned potentials made this structure. NEP89 quenched the two films, and PET-MAD relaxed them, and then, with every mass set to 25 u, melted the middle of the stack at 5000 K, held it at 3200 K for 4.5 ps, cooled it to 1400 K in 9 ps and then to 100 K, and relaxed it. r²SCAN at 500 eV (PAW, Γ point, dipole correction) then relaxed it for up to 12 steps, towards 0.12 eV/Å. Atoms tagged 0 stayed where the potentials put them, and those tagged 2 moved as one body. The undoped stacks' and crystalline oxides' values were calculated beforehand in the DFT code, with the same PAW files. A threshold shift is the vacuum step of a blank, which is the same stack with a layer of HfO₂, less this stack's.", "check_against_measurements": "This method missed its check: for six elements, differences between mean shifts were 0.32 V off, where 0.25 was allowed and predicting no change gives 0.44. That supports a large change's direction, and not its size. The other quantities are unchecked. No measured shift was compared for Ge. Measured with Sc alone, in other stacks: −0.05 V for a whole film of its oxide, with fixed charge taken out (Adachi et al., ECS Transactions 11(4), 157, 2007).", "limits": "There is no silicon channel, gate metal or fixed charge, and the layer was put at the interface by hand. The potentials have no explicit long-range electrostatics. PET-MAD's energies favour large dipoles more than r²SCAN's do, so it probably exaggerates differences between layers. The slab's free faces can set its gap. The melt's height is fixed by an assumed volume for each oxide, which the added thickness mostly repeats.", "note": "This is one small glass. Its step scatters from glass to glass by 0.6 to 1.2 V, depending on the layer, so only the mean of many is a prediction. A state's shares are as the DFT code divides it among the atoms, and another division would give other shares.", "zero_of_the_shifts": "The blank only adds HfO₂ to HfO₂, which should shift nothing, yet its vacuum step lies 0.26 ± 0.05 V from that of the stack with no layer, for an unknown cause. So the zero of these shifts is unsure by about that much, and those from the blank were mostly more negative than the measured ones. This layer's mean shift is negative from the blank and positive from the stack with no layer, so the calculation doesn't show which way it moves a threshold.", "threshold_shift_of_all_cells_V": {"mean": -0.05, "standard_error": 0.074, "cells": 128, "mean_from_the_stack_with_no_layer": 0.215}, "r2SCAN": {"vacuum_step_hafnia_less_silica_eV": -0.637, "slab_gap_eV": 4.076, "highest_filled_state_shares": {"O": 0.96, "Si": 0.0, "Hf": 0.04, "Ge": 0.0, "Sc": 0.0}, "lowest_empty_state_shares": {"O": 0.29, "Si": 0.0, "Hf": 0.27, "Ge": 0.0, "Sc": 0.43}, "threshold_shift_V": -0.592, "largest_force_left_eV_per_angstrom": 0.078, "dopants": {"Ge": {"effective_coordination_number": 3.92, "oxygen_bond_angstrom": 1.742, "share_of_its_oxygens_on_Si": 0.38, "share_of_its_oxygens_on_Hf": 0.5}, "Sc": {"effective_coordination_number": 4.57, "oxygen_bond_angstrom": 2.04, "share_of_its_oxygens_on_Si": 0.43, "share_of_its_oxygens_on_Hf": 0.57}}, "Si_O_Si_bridges": 42, "oxygens_on_one_Si": 12, "O_O_bonds": 0}, "structure_from_the_learned_potentials": {"cell_angstrom": [10.5, 10.5, 29.0], "elements": "O Si O O Si Si O O O O O Si O Si O Si O O Si O O O O Si Si O Si O Si O Si O O O Si Si O O Si O O O Si O Si O Si Si Si O O O Si Si O O O Si O O O O O O O Si O O O O O O O O O Hf Hf O O O O O O O O Hf O O O O O O O Hf O O O O O O Hf Hf O O O O Hf O Hf Hf O O O Hf Hf O O O O Hf O O O Hf O Hf O O O Hf Hf Hf O Hf O Hf O Hf Hf Hf Hf O O Hf O Ge O O Sc O Sc Sc O Sc Sc Sc Ge O O O O O O O O", "tags": "100000110010011000101101101111001010101110010001001100001110001000001010212211122222122112221212211112211111122111121221112122222222221111221111111111111111111111111", "positions_angstrom": [[8.56, 9.309, 9.696], [5.124, 1.172, 6.315], [5.323, 3.706, 8.653], [8.865, 1.651, 6.018], [7.66, 2.62, 6.537], [10.136, 1.412, 6.988], [4.66, 8.255, 12.62], [3.76, 0.616, 10.334], [8.237, 4.099, 6.284], [4.528, 6.225, 8.659], [2.48, 7.061, 14.149], [8.641, 9.618, 8.145], [7.549, 8.554, 5.293], [0.92, 0.431, 11.318], [3.927, 2.81, 11.972], [0.167, 6.698, 8.679], [8.772, 8.165, 7.443], [3.753, 8.69, 9.12], [2.913, 10.024, 9.501], [9.89, 0.076, 7.866], [8.709, 1.523, 10.243], [1.753, 0.831, 12.667], [0.75, 8.021, 7.883], [9.734, 7.024, 11.744], [0.963, 7.758, 14.148], [2.434, 0.303, 8.179], [7.448, 8.692, 10.697], [8.22, 7.642, 11.63], [3.239, 4.277, 11.621], [3.24, 4.369, 10.011], [5.025, 7.752, 8.704], [9.002, 6.321, 5.475], [5.976, 1.893, 10.426], [10.246, 2.674, 8.017], [8.56, 2.056, 14.338], [6.013, 2.256, 8.85], [0.263, 7.924, 12.696], [3.163, 4.462, 7.256], [9.972, 2.482, 9.668], [9.863, 3.853, 10.433], [7.246, 10.054, 11.642], [3.552, 1.296, 5.935], [1.809, 5.321, 6.954], [9.916, 0.164, 12.052], [9.44, 5.14, 6.503], [1.423, 5.681, 8.506], [2.34, 0.419, 6.569], [8.381, 0.778, 11.648], [8.935, 7.883, 5.834], [7.305, 10.165, 7.42], [1.621, 9.726, 10.484], [7.867, 1.766, 12.852], [4.047, 4.688, 8.648], [1.264, 8.144, 6.334], [5.156, 1.198, 7.953], [0.493, 4.634, 6.233], [6.199, 8.095, 9.844], [4.667, 1.495, 11.311], [4.855, 0.72, 12.688], [9.471, 5.82, 7.98], [0.996, 1.225, 6.163], [10.416, 8.448, 5.43], [9.592, 5.664, 12.54], [2.024, 6.709, 6.087], [6.22, 2.295, 5.825], [6.49, 9.203, 6.372], [7.465, 2.416, 8.141], [5.609, 8.139, 7.228], [10.351, 7.016, 10.23], [2.268, 9.375, 6.046], [0.769, 1.678, 10.307], [5.518, 10.246, 5.638], [4.457, 4.989, 23.657], [2.225, 7.95, 17.158], [6.941, 10.238, 21.889], [8.416, 3.238, 23.276], [5.062, 6.705, 19.419], [5.58, 8.54, 20.066], [8.067, 6.008, 16.121], [1.692, 3.235, 21.89], [4.459, 8.487, 23.653], [6.938, 3.239, 21.893], [9.664, 3.246, 21.689], [4.46, 1.488, 23.654], [0.429, 5.136, 20.013], [5.826, 4.989, 22.184], [4.417, 10.24, 21.696], [6.965, 0.883, 17.454], [8.332, 9.546, 19.295], [1.692, 6.735, 21.892], [2.017, 1.483, 23.704], [9.711, 1.49, 23.642], [5.78, 1.4, 19.984], [0.578, 4.985, 22.175], [1.693, 1.314, 15.488], [7.271, 8.489, 23.704], [2.016, 4.982, 23.705], [5.773, 3.039, 17.715], [7.039, 6.745, 18.627], [0.707, 10.348, 17.744], [5.093, 1.255, 16.421], [0.581, 8.484, 22.173], [4.413, 6.74, 21.698], [3.083, 3.081, 18.656], [4.804, 6.4, 17.409], [9.118, 8.644, 16.485], [10.254, 3.2, 19.426], [0.616, 1.506, 20.109], [2.205, 9.939, 16.592], [0.582, 1.484, 22.172], [7.272, 1.487, 23.703], [3.886, 10.316, 15.029], [1.125, 9.253, 14.785], [6.508, 10.071, 19.16], [1.25, 6.858, 19.211], [2.017, 8.486, 23.704], [2.329, 4.765, 16.316], [6.94, 6.738, 21.894], [1.694, 10.235, 21.887], [7.771, 2.819, 17.557], [5.609, 4.881, 20.056], [0.599, 8.551, 20.003], [9.71, 4.99, 23.649], [4.797, 3.102, 19.53], [9.712, 8.486, 23.644], [8.417, 6.736, 23.277], [4.412, 3.243, 21.698], [9.664, 6.739, 21.688], [7.27, 4.988, 23.707], [3.162, 3.234, 23.282], [8.418, 10.236, 23.274], [5.829, 1.487, 22.182], [9.667, 10.238, 21.688], [3.164, 10.234, 23.28], [8.976, 1.689, 18.752], [2.218, 2.912, 16.891], [10.085, 6.581, 18.018], [3.206, 6.445, 16.245], [3.164, 6.734, 23.282], [5.83, 8.488, 22.182], [10.128, 10.377, 19.392], [8.469, 4.211, 18.916], [6.195, 9.067, 17.387], [7.634, 9.878, 16.068], [8.996, 0.578, 14.964], [4.128, 6.813, 13.323], [7.944, 2.914, 15.55], [3.619, 0.526, 17.54], [10.422, 3.976, 12.316], [6.774, 8.512, 14.905], [6.448, 7.1, 16.463], [3.321, 1.459, 13.926], [0.414, 3.189, 17.589], [0.368, 0.595, 14.197], [8.597, 6.127, 19.47], [5.474, 9.651, 13.816], [9.475, 6.955, 16.385], [6.345, 0.618, 14.988], [4.174, 5.461, 12.239], [10.034, 2.586, 13.836], [0.232, 6.743, 15.179], [1.835, 4.266, 12.344], [3.087, 6.384, 19.248], [4.807, 6.483, 14.916], [3.963, 2.581, 15.471]]}, "structure_after_r2SCAN": {"cell_angstrom": [10.5, 10.5, 29.0], "elements": "O Si O O Si Si O O O O O Si O Si O Si O O Si O O O O Si Si O Si O Si O Si O O O Si Si O O Si O O O Si O Si O Si Si Si O O O Si Si O O O Si O O O O O O O Si O O O O O O O O O Hf Hf O O O O O O O O Hf O O O O O O O Hf O O O O O O Hf Hf O O O O Hf O Hf Hf O O O Hf Hf O O O O Hf O O O Hf O Hf O O O Hf Hf Hf O Hf O Hf O Hf Hf Hf Hf O O Hf O Ge O O Sc O Sc Sc O Sc Sc Sc Ge O O O O O O O O", "tags": "100000110010011000101101101111001010101110010001001100001110001000001010212211122222122112221212211112211111122111121221112122222222221111221111111111111111111111111", "positions_angstrom": [[8.566, 9.292, 9.691], [5.124, 1.172, 6.315], [5.323, 3.706, 8.653], [8.865, 1.651, 6.018], [7.66, 2.62, 6.537], [10.136, 1.412, 6.988], [4.824, 8.18, 12.394], [3.772, 0.598, 10.301], [8.237, 4.099, 6.284], [4.528, 6.225, 8.659], [2.656, 6.98, 13.918], [8.641, 9.618, 8.145], [7.549, 8.554, 5.293], [0.933, 0.38, 11.272], [3.912, 2.748, 11.921], [0.167, 6.698, 8.679], [8.772, 8.165, 7.443], [3.753, 8.69, 9.12], [2.914, 10.012, 9.486], [9.89, 0.076, 7.866], [8.736, 1.491, 10.199], [1.796, 0.738, 12.6], [0.75, 8.021, 7.883], [9.73, 6.98, 11.731], [1.133, 7.635, 14.01], [2.434, 0.303, 8.179], [7.456, 8.654, 10.681], [8.221, 7.604, 11.613], [3.26, 4.225, 11.56], [3.188, 4.294, 9.952], [5.025, 7.752, 8.704], [9.002, 6.321, 5.475], [6.008, 1.875, 10.413], [10.246, 2.674, 8.017], [8.686, 1.943, 14.26], [6.013, 2.256, 8.85], [0.31, 7.858, 12.632], [3.163, 4.462, 7.256], [10.001, 2.462, 9.665], [9.909, 3.824, 10.445], [7.268, 10.02, 11.623], [3.552, 1.296, 5.935], [1.809, 5.321, 6.954], [9.941, 0.079, 11.98], [9.44, 5.14, 6.503], [1.423, 5.681, 8.506], [2.34, 0.419, 6.569], [8.429, 0.725, 11.596], [8.935, 7.883, 5.834], [7.305, 10.165, 7.42], [1.624, 9.675, 10.437], [7.954, 1.726, 12.791], [4.047, 4.688, 8.648], [1.264, 8.144, 6.334], [5.156, 1.198, 7.953], [0.493, 4.634, 6.233], [6.214, 8.075, 9.815], [4.691, 1.464, 11.267], [4.938, 0.673, 12.615], [9.471, 5.82, 7.98], [0.996, 1.225, 6.163], [10.416, 8.448, 5.43], [9.583, 5.615, 12.512], [2.024, 6.709, 6.087], [6.22, 2.295, 5.825], [6.49, 9.203, 6.372], [7.465, 2.416, 8.141], [5.609, 8.139, 7.228], [10.336, 6.999, 10.215], [2.268, 9.375, 6.046], [0.795, 1.643, 10.282], [5.518, 10.246, 5.638], [4.712, 4.717, 23.388], [2.465, 7.763, 16.963], [7.196, 9.966, 21.621], [8.671, 2.966, 23.008], [5.299, 6.424, 19.137], [5.816, 8.245, 19.813], [8.275, 5.802, 15.801], [1.946, 2.963, 21.622], [4.714, 8.215, 23.385], [7.193, 2.967, 21.625], [9.918, 2.975, 21.42], [4.714, 1.216, 23.385], [0.68, 4.869, 19.748], [6.081, 4.717, 21.915], [4.671, 9.968, 21.428], [7.127, 0.65, 17.289], [8.524, 9.276, 19.027], [1.946, 6.463, 21.624], [2.272, 1.211, 23.435], [9.966, 1.218, 23.374], [5.992, 1.168, 19.742], [0.833, 4.713, 21.907], [1.856, 1.147, 15.373], [7.526, 8.217, 23.436], [2.271, 4.711, 23.437], [5.922, 2.81, 17.516], [7.265, 6.467, 18.351], [0.879, 10.123, 17.506], [5.27, 1.103, 16.27], [0.836, 8.212, 21.905], [4.668, 6.468, 21.43], [3.196, 2.896, 18.48], [5.023, 6.146, 17.131], [9.275, 8.422, 16.21], [10.471, 2.942, 19.211], [0.854, 1.239, 19.845], [2.442, 9.744, 16.446], [0.836, 1.212, 21.904], [7.527, 1.215, 23.435], [4.036, 10.156, 14.88], [1.303, 9.113, 14.666], [6.696, 9.818, 18.949], [1.477, 6.601, 18.959], [2.272, 8.214, 23.436], [2.468, 4.619, 16.135], [7.195, 6.466, 21.626], [1.949, 9.964, 21.619], [7.938, 2.579, 17.457], [5.814, 4.598, 19.788], [0.83, 8.295, 19.744], [9.964, 4.718, 23.381], [4.935, 2.844, 19.314], [9.966, 8.214, 23.376], [8.672, 6.464, 23.009], [4.666, 2.971, 21.43], [9.919, 6.467, 21.42], [7.524, 4.716, 23.438], [3.417, 2.962, 23.014], [8.672, 9.964, 23.006], [6.083, 1.215, 21.914], [9.922, 9.967, 21.42], [3.418, 9.962, 23.011], [9.167, 1.429, 18.592], [2.362, 2.769, 16.712], [10.273, 6.366, 17.787], [3.402, 6.262, 16.02], [3.418, 6.462, 23.014], [6.084, 8.216, 21.913], [10.319, 10.116, 19.162], [8.676, 3.976, 18.755], [6.384, 8.804, 17.168], [7.778, 9.664, 15.884], [9.113, 0.458, 14.858], [4.288, 6.745, 13.104], [8.056, 2.777, 15.469], [3.857, 0.317, 17.417], [10.473, 3.947, 12.33], [6.917, 8.356, 14.661], [6.642, 6.869, 16.158], [3.4, 1.32, 13.843], [0.53, 2.973, 17.336], [0.48, 0.432, 14.155], [8.812, 5.91, 19.258], [5.635, 9.554, 13.631], [9.664, 6.736, 16.159], [6.506, 0.453, 14.832], [4.296, 5.377, 12.046], [10.159, 2.471, 13.77], [0.488, 6.552, 15.023], [1.884, 4.295, 12.332], [3.313, 6.124, 18.956], [4.979, 6.347, 14.666], [4.103, 2.431, 15.343]]}, "run_times": ["melt and quench of 2 cells with the learned potential PET-MAD, 64 runs (165 atoms): 1,991 to 5,880 s each on 4 vCPUs (AMD EPYC, Intel Xeon).", "r²SCAN relaxation, 128 runs (165 atoms): 129 to 1,307 s each on 16 vCPUs (AMD EPYC, Intel Xeon).", "HSE06 single point, 4 runs (165 atoms): 437 to 1,139 s each on 16 vCPUs (AMD EPYC, Intel Xeon)."]}